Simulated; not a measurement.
{"formula": "MnCrVSe4", "space_group": "Cm", "property": "plasma frequency and Fermi velocity", "method": {"name": "r²SCAN", "program": "The DFT code and BoltzTraP2 26.3.1", "known_error": "In our tests on 28 metals, its plasma frequencies missed the measured ones by 13% in the median and were mostly too high, most of all in the magnets Fe and FeSn, at 1.7 and 2.6 times the measured."}, "notes": ["BoltzTraP2 interpolated the bands from 1074 irreducible k-points. The sums over the Fermi surface are at 300 K, without spin–orbit coupling. The plasma frequency is Drude's, unscreened. All electrons are taken to have one mean free path λ, which isn't calculated. Correlations that make electrons heavier are left out.", "These are the figures of the magnetic order that is given, and can change much with that order.", "The remaining notes are on the crystal's structure and ground state.", "Without a U, r²SCAN can turn an insulating sulfide or selenide with moments into a metal, as r²SCAN did GaV₄S₈ in our tests, though most such metals had no gap in HSE06 either.", "r²SCAN can give a metal moments that are too large, or that the real one lacks, and can choose the wrong order."], "caution": "The crystal's structure or ground state is in some doubt; see the notes after the results.", "structure": {"cell": {"a": 13.239, "b": 3.697, "c": 6.495, "beta": 116.86}, "sites": [["Mn", "2a", 0, 0, 0], ["Cr", "2a", 0.2678, 0, 0.2913], ["V", "2a", 0.5401, 0, 0.588], ["Se", "2a", 0.1522, 0, 0.8429], ["Se", "2a", 0.3859, 0, 0.7244], ["Se", "2a", 0.6349, 0, 0.3112], ["Se", "2a", 0.9021, 0, 0.274]], "relaxed_in": "r²SCAN", "starting_structure": "a calculated one from the Open Quantum Materials Database"}, "values": {"plasma_frequency_eV": 1.39, "rms_fermi_velocity_1e5_m_per_s": 2.14, "resistivity_times_mean_free_path_1e-16_ohm_m2": 57.9, "lowest_plasma_frequency_eV": 0.72, "highest_plasma_frequency_eV": 2.0, "resistivity_times_mean_free_path_along_best_axis_1e-16_ohm_m2": 28.7, "resistivity_times_mean_free_path_along_worst_axis_1e-16_ohm_m2": 198, "spin_polarisation_of_current_percent": 100}, "ground_state": {"method": "r²SCAN", "program": "dft", "energy_above_hull_meV_per_atom": 61, "magnetic_order": "ferromagnetic"}, "notes_on_the_results": {"notes": ["The plasma frequency is 2.00 eV along b, 1.14 at 13° from the normal to the bc plane and 0.72 at 13° from c, with a root mean square of 1.39.", "The resistivity times λ is 28.7 × 10⁻¹⁶ Ω m² along b, 84.4 at 14° from the normal to the bc plane and 198 at 14° from c, with a harmonic mean of 57.9.", "The mean plasma frequency is 1.39 eV for the majority spin and 0.00 eV for the minority spin, which add in squares. In these sums the two spins have 0.33 and 0.00 states per eV and atom. With one relaxation time, the current's spin polarisation is 100%, in favour of the majority spin.", "The remaining notes are on the crystal's structure and ground state.", "The crystal's relaxation moved far from the starting structure."]}, "run_times": {"this_property": ["r²SCAN single point with band energies, 6 runs (7 atoms, 768 k-points, spin-polarised): from 52 s (bands at 146 k-points) to 90 s (bands at 320 k-points) on 16 vCPUs (AMD EPYC), summing to 6.1 min.", "BoltzTraP2, band interpolation and Boltzmann transport, 3 runs (7 atoms, 4 bands): from 3 s (146 irreducible k-points) to 6 s (1,074 irreducible k-points) on 4 vCPUs (AMD EPYC), summing to 13 s.", "Together these used 98 vCPU-minutes."]}}